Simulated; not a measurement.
{"formula": "Ni3Co3S8", "space_group": "R-3m", "property": "orbital make-up of the electronic states", "method": {"name": "r²SCAN, with Löwdin's projections of the states", "program": "our DFT code", "known_error": "In our tests on 61 crystals, our DFT code and VASP agreed within 0.05 eV on a centre and 1 point on a share nine times in ten, but another choice of orbitals often changes a share by 10 to 60% of itself, and typically moves a centre by 0.1 eV, or by 0.3 for an early metal's d and 0.7 for a metal's p."}, "notes": ["Our DFT code projects the states on free atoms' orbitals, made orthogonal by Löwdin's method, and our own script averages over energy, so counts and shares are approximate.", "A shell's centre is the mean energy of the middle 80% of its filled states, over all its element's atoms, and its marks are the means around their 10% and 90% points. Its count includes its share of the bonds, so a formally empty shell has one too.", "Energies are from the Fermi level, and states are counted down to −12 eV, or −17 for S 3p. A shell may have gaps between its marks, so its centre is a mean and needn't be a level. Weight in a distant band can pull a mark far out, and the centre too.", "Densities of states are of both spins, and are converged to about 5%, except beside narrow peaks and in dips. Those at the Fermi level are averaged over about 0.1 eV, so beside a steep edge they take in its tail.", "The rest of the states lies in shells that aren't named, such as most elements' outer s, or in no orbital, as between the atoms. Most metals' empty p shells aren't projected on, so their neighbours' counts and shares take in part of that weight."], "caution": "The crystal's structure or ground state is in some doubt; see the notes after the results.", "values": {"filled_shells": {"Ni 3d": {"electrons_per_atom": 8.7, "centre_eV": -2.32, "lower_mark_eV": -4.7, "upper_mark_eV": -0.8}, "Co 3d": {"electrons_per_atom": 7.7, "centre_eV": -2.08, "lower_mark_eV": -4.7, "upper_mark_eV": -0.8}, "S 3p": {"electrons_per_atom": 4.5, "centre_eV": -4.44, "lower_mark_eV": -6.7, "upper_mark_eV": -1.4}}, "states_at_the_fermi_level_per_eV_per_atom": 0.48, "mean_states_per_eV_per_atom_in_ranges_from_the_fermi_level": {"−1.5 to 0 eV": 0.99, "−0.3 to 0 eV": 0.42, "0 to 0.3 eV": 0.45, "0 to 1.5 eV": 0.45}, "shares_at_the_fermi_level_percent": {"S 3p": 41, "Ni 3d": 30, "Co 3d": 24, "the rest": 5}, "states_at_the_fermi_level_per_eV_per_atom_of_its_element": {"Ni 3d": 0.66, "Co 3d": 0.54, "S 3p": 0.35}}, "structure": {"cell": {"a": 6.574, "c": 16.224}, "sites": [["Ni", "3a", 0, 0, 0], ["Ni", "6c", 0, 0, 0.3746], ["Co", "9d", 0.5, 0, 0.5], ["S", "6c", 0, 0, 0.2406], ["S", "18h", 0.1557, 0.8443, 0.0875]], "relaxed_in": "r²SCAN", "starting_structure": "a calculated one from the Alexandria database"}, "ground_state": {"method": "r²SCAN", "program": "our DFT code", "energy_above_hull_meV_per_atom": 0, "magnetic_order": "none"}, "notes_on_the_results": {"notes": ["Within 1.5 eV of the Fermi level the density of states, per eV and atom and averaged over about 0.1 eV, is highest (1.80) at −1.35 eV. It stays above half of that from −2.53 to −0.63 eV, which reaches beyond those 1.5 eV. Within 1.5 eV of the Fermi level it is lowest (0.27) at +0.40 eV.", "The remaining notes are on the crystal's structure and ground state.", "Learned potentials relaxed some other structures of this formula and put them higher, and DFT didn't calculate them, so one may still be lower."]}, "run_times": {"this_property": ["Our DFT code, r²SCAN single point with density of states (14 atoms, 7×7×7 k-mesh, 12×12×12 k-mesh for the density of states): 22 s on 16 vCPUs (AMD EPYC)."]}}